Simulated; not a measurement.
{"property": "XPS core-level shifts at a defect", "host": "zinc-blende GaP", "formula": "GaP", "space_group": "F-43m", "defect": "Zn on a site of Ga next to a vacancy of P", "symbol": "Zn_Ga–v_P(+2)", "charge": 2, "series": ["Core-level shifts of Zn in zinc-blende GaP", "Core-level shifts of the host's atoms around a guest on a site of Ga next to a vacancy of P in zinc-blende GaP"], "method": "Every value is calculated by DFT, and not measured, in the plane-wave PAW program VASP 6.6.1. The cell has 216 sites, on a lattice from r²SCAN in our DFT code, with one mean-value k-point, a cutoff of 410 eV, a finer grid for the density than usual and the PAW files Ga_GW, P_GW and Zn. The Ga that gets a hole has Ga_d_GW instead, whose d shell is in the valence, both with the hole and without, but not in the relaxation or the table of atoms. The start is the lowest state of this charge in an earlier search of many sites, shapes and spins, in r²SCAN and HSE06. Its relaxation is in the meta-GGA r²SCAN, as a closed shell. That state's bonds, charges and core levels are used to choose at most three atoms, within 5.5 Å of the defect. On that structure, r²SCAN, the screened hybrid HSE06 and the GGA PBEsol give each one's binding energy as the difference of two total energies (ΔSCF), without and with a whole core hole. Its electron leaves the cell, the valence electrons relax, and the atoms and the other core electrons are held. The hole has no spin, and there is no spin–orbit coupling. Such an energy holds a constant of the PAW file, so only its shift is given, from a reference in the same supercell. Our own code aligns each cell with the perfect one by its far atoms' core levels, and takes out the potential of a charged defect's images, as Kumagai and Oba's point charges (Phys. Rev. B 89, 195205) in the crystal's calculated static permittivity. Bader charges are from critic2, with the smooth valence density summed in the whole density's basins, so they can differ from all-electron ones. The warm-ups start from neutral atoms' density, which in a charged cell draws a harmless warning from VASP's mixer (BRMIX).", "definitions": "A positive shift is to a higher binding energy. It's that between two peaks of one sample, with one Fermi level, in the limit of few defects. A defect that moves the Fermi level also moves all the peaks together, which isn't counted. A charged defect's own potential is counted, with no screening by free carriers or by a nearby defect of the other sign. The initial-state part is from the Kohn–Sham core level in the ground state, and the screening part is the rest, which is negative where the electrons screen the hole better than at the reference. The final state is the one that an SCF with a closed shell reached, and there are no satellites, widths or intensities. Few atoms lie beside a dilute defect, so a shift doesn't show that its peak could be seen. A small v is a vacancy.", "lab_check": "This method missed its lab check, whose mark was a mean miss of 25%. On 36 shifts of a host's atom with one or two known bonds changed, r²SCAN's mean miss was 0.63 eV, or 56% of the measured shifts' mean size (59% in HSE06 and 52% in PBEsol). Of the 34 that were measured at 0.3 eV or more, it gave 33 the right sign and 1 almost no shift, but it gave the smaller shift of Si–H in silicon the wrong sign. All are lines of O, C, Si, Ge or As, so no metal's line was checked, and none was measured at a lone defect in a bulk crystal. They are of the same bond at a surface, at an interface or in a film, where its strain, screening and charge differ. Our shift was too large in 13 of the 14 where our defect was charged (mostly O–H), and too small in 15 of the 22 where it was neutral. On 6 shifts between two forms of a guest, mostly in heavily doped or implanted samples, r²SCAN's mean miss was 2.55 eV (89%), with every sign right. Most of that miss is from two shifts in SiO₂ between forms of opposite charge, which it made about 2.5 times too large.", "known_error": "In our tests in r²SCAN, a cell about twice as large moved 35 shifts at 16 charged defects by a mean 0.02 eV (1.5% of their mean size) and at most 0.08, and 12 shifts at 6 neutral ones by a mean 0.04 eV (6%) and at most 0.15, at a deep defect in silicon. A cutoff of 600 eV with harder PAW files for the light elements moved 20 shifts by a mean 0.01 eV (0.7%). Like atoms' core levels in the perfect cells differ by up to 0.04 eV, and mostly by under 0.01, so a shift of under 0.1 eV means little. Searching 61 defects again, with three times the random moves, found a lower state at 7 of their 183 stable charges (4%).", "notes": ["With one k-point, atoms that should be alike beside a deep defect in silicon can differ in their places and shifts, and the most shifted of them is the one given. This host has shown the same error.", "In our tests on a few gas molecules, the frozen core of this PAW file for P made P 2p shifts about 8% larger than all-electron ΔSCF's in PySCF."], "lines": [{"line": "Zn 2p", "atom": "Zn1", "which": "the defect's own Zn", "neighbours_in_r²SCAN": "3 P at 2.29 Å", "Bader_charge_in_r²SCAN_e": 0.6, "against": "the line of Zn_Ga(-1) in the same crystal", "shift_eV": {"r²SCAN": 1.45, "HSE06": 1.5, "PBEsol": 1.34}, "agreement_between_methods": "The three methods agree on the sign. They span 0.16 eV, or 11% of their mean size.", "parts_in_r²SCAN_eV": {"initial_state": 1.28, "screening": 0.17}, "alignment_and_images_included_in_r²SCAN_eV": 0.58, "reference_sites_in_r²SCAN": [{"neighbours": "4 P at 2.35 Å", "Bader_charge_e": 0.63}]}, {"line": "P 2p", "atom": "P2", "which": "the P whose bonds the defect changes most, or one of several such, which is on or near a site of its own, 2.3 Å from the nearest part of the defect", "neighbours_in_r²SCAN": "1 Zn at 2.29 Å and 3 Ga at 2.34 to 2.37 Å", "Bader_charge_in_r²SCAN_e": -0.81, "against": "the line of P in the perfect crystal", "shift_eV": {"r²SCAN": 0.26, "HSE06": 0.25, "PBEsol": 0.27}, "agreement_between_methods": "The three methods agree on the sign. They span 0.02 eV, or 8% of their mean size.", "parts_in_r²SCAN_eV": {"initial_state": 0.23, "screening": 0.03}, "alignment_and_images_included_in_r²SCAN_eV": 0.34, "reference_sites_in_r²SCAN": [{"neighbours": "4 Ga at 2.36 Å", "Bader_charge_e": -0.8}]}, {"line": "Ga 2p", "atom": "Ga6", "which": "the Ga whose bonds the defect changes most, or one of several such, which is on or near a site of its own, 2.9 Å from the nearest part of the defect", "neighbours_in_r²SCAN": "3 P at 2.29 to 2.30 Å", "Bader_charge_in_r²SCAN_e": 0.74, "against": "the line of Ga in the perfect crystal", "shift_eV": {"r²SCAN": 1.13, "HSE06": 1.25, "PBEsol": 1.03}, "agreement_between_methods": "The three methods agree on the sign. They span 0.22 eV, or 19% of their mean size.", "parts_in_r²SCAN_eV": {"initial_state": 1.23, "screening": -0.1}, "alignment_and_images_included_in_r²SCAN_eV": 0.33, "reference_sites_in_r²SCAN": [{"neighbours": "4 P at 2.36 Å", "Bader_charge_e": 0.8}]}], "structure_in_r²SCAN": {"shape": "One Zn lies 0.46 Å from a 4-fold site of Ga, with 3 P at 2.29 Å. A 4-fold site of P is empty, 2.82 Å from the Zn.", "largest_force_eV_per_Å": 0.03, "triplet_above_the_closed_shell_at_this_structure_and_k_point_eV": 1.09, "nearest_and_most_shifted_atoms": {"columns": "atom, x, y and z (Å from the defect's middle), Bader charge (e), and initial-state shift (eV; Ga 2p, P 2p and Zn 2p) from its own site in the perfect crystal, or for one of the defect's own atoms from its reference. The initial-state shifts of Ga are rough here, with the d shell frozen, which has moved them by up to 0.6 eV, or more than their size", "rows": ["Zn1 0.814 -0.814 0.814 +0.60 +1.28", "P2 -0.851 -1.920 1.920 -0.81 +0.23", "P3 1.921 0.852 1.920 -0.81 +0.23", "P4 1.920 -1.920 -0.852 -0.81 +0.23", "Ga5 -2.471 -0.867 -2.471 +0.74 +1.29", "Ga6 -2.471 2.471 0.867 +0.74 +1.30", "Ga7 0.867 2.471 -2.471 +0.74 +1.29", "Ga8 3.282 -3.282 0.530 +0.80 +0.32", "Ga9 3.282 -0.530 3.282 +0.80 +0.32", "Ga10 0.531 -3.282 3.282 +0.80 +0.32", "P11 -3.558 0.842 -3.558 -0.79 +0.77", "P12 -3.558 3.558 -0.842 -0.79 +0.77", "P13 -0.841 3.558 -3.558 -0.79 +0.77", "Ga14 -2.156 -3.319 0.577 +0.81 +0.40", "Ga15 3.320 -0.577 -2.156 +0.81 +0.40", "Ga16 0.577 -3.319 -2.156 +0.81 +0.40", "P17 -0.772 3.564 1.949 -0.78 +0.72", "P18 -0.772 -1.949 -3.564 -0.78 +0.72"]}, "references": {"Zn_Ga(-1)": "One Zn lies on a 4-fold site of Ga, with 4 P at 2.35 Å."}, "primitive_cell_Å": ["2.7260 -2.7260 0.0000", "-2.7260 0.0000 -2.7260", "2.7260 2.7260 0.0000"], "supercell_matrix": [[-3, -6, -3], [-3, 0, 3], [-3, 0, -3]], "nearest_image_Å": 16.4}, "run_times": ["r²SCAN relaxation in VASP, with core levels and a triplet's single point, 2 runs (215 to 216 atoms): 812 to 1,146 s each on 16 vCPUs (AMD EPYC).", "r²SCAN relaxation of the perfect cell in VASP, with core levels (216 atoms): 505 s on 16 vCPUs (AMD EPYC).", "r²SCAN single point in VASP, and its Bader charges in critic2, 3 runs (215 to 216 atoms): 560 to 933 s each on 16 vCPUs (AMD EPYC, Intel Xeon).", "r²SCAN single points without a core hole and with each, in VASP, from a semilocal warm-up, 5 runs (215 to 216 atoms): 890 to 1,458 s each on 16 vCPUs (AMD EPYC, Intel Xeon).", "HSE06 single point without a core hole, in VASP, from a semilocal warm-up, 5 runs (215 to 216 atoms): 1,521 to 2,144 s each on 16 vCPUs (AMD EPYC, Intel Xeon).", "HSE06 single point with a core hole, in VASP, from a semilocal warm-up, 6 runs (215 to 216 atoms): 1,155 to 2,580 s each on 16 vCPUs (AMD EPYC, Intel Xeon).", "PBEsol single points without a core hole and with each, in VASP, from a semilocal warm-up, 5 runs (215 to 216 atoms): 366 to 596 s each on 16 vCPUs (AMD EPYC).", "PBEsol single point without a core hole, in VASP, from a semilocal warm-up (216 atoms): 176 s on 16 vCPUs (Intel Xeon)."]}